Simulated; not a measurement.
{"reaction": "BCl2(OMe) → BCl2 + OMe", "what": "Loss of OMe from dichloro(methoxy)borane as a radical, in the gas", "ligands": {"OMe": "methoxo"}, "about": "Each species is calculated as one uncharged molecule in vacuum, in its lowest form found, whatever its form in a real solid, liquid or vapour. Molecules are chosen to fill series, and some have never been made.", "series": ["Loss of OMe from MCl2(OMe) as a radical, in the gas", "Loss of X from BCl2X as a radical, in the gas", "Loss of OMe from B(OMe)Z2 as a radical, in the gas"], "method": {"program": "The DFT code, in Gaussian basis sets, with all electrons and scalar relativity (X2C).", "structures": "Shapes, conformers and spins were searched with the learned potential OrbMol-v2. The lowest few of each spin were then relaxed in PBE0-D3(BJ), which also gave the harmonic vibrations. That used x2c-TZVPPall on C and H, and the energies' basis on other atoms.", "energies": "Single points on those structures, each with a search for lower electronic states, in x2c-TZVPPall (quadruple zeta from K on) with added diffuse functions, and with no counterpoise correction. Open shells are unrestricted, and so is a singlet where that lowers it. Each species has the spin that is lowest in ωB97M-V, which is the main method. ωB97M(2) is a double hybrid.", "CCSD(T)": "On restricted Hartree–Fock orbitals, in x2c-TZVPPall, plus MP2's change on going to x2c-QZVPPall with added diffuse functions. Hf to Hg instead have cc-pwCVTZ-PP and cc-pwCVQZ-PP, with core potentials. The valence is correlated, with any shells just under it, and the rest is frozen. It isn't extrapolated to a complete basis.", "thermal_terms": "An ideal gas at 1 bar, of rigid rotors with PBE0-D3(BJ)'s unscaled harmonic vibrations. The entropy of modes under about 100 cm⁻¹ is damped by Grimme's formula. Only one conformer counts, so entropies and free energies of floppy molecules are rough. All the methods share these terms, and the spin–orbit shift.", "charges_and_bond_orders": "Intrinsic charges and spin populations come from the DFT code's own form of intrinsic atomic orbitals, and bond orders are Wiberg–Mayer indices in similar orbitals.", "spin_orbit_coupling": "Only degenerate radicals' first-order lowering is counted, from their PBE0 orbitals, or for a free atom from the DFT code's built-in PBE atom."}, "check_against_measurements": "This reaction counts as unchecked, as the check had too few cases like it. On 36 measured main-group bond enthalpies (nearly all to H, halogens or alkyls, and none of them to Ga or In), ωB97M-V is off by a mean of 10 kJ/mol (3.1%), and passes the marks that were set beforehand.", "check_of_the_search": "Of 139 random reactions that were searched again, with 2.5 times the effort and other random starts, 0 of 263 species and 2 of 32 saddles came out over 4 kJ/mol lower. The largest fall in a barrier was 41 kJ/mol (13%). The reaction enthalpies moved by a mean of 0.1 kJ/mol (0.04%). That leaves out 1 whose repeat hadn't ended.", "products_less_reactants": {"enthalpy_at_298_K_kJ_per_mol": {"ωB97M-V": 568.9, "PBE0-D3(BJ)": 541.2, "r²SCAN-D4": 528.4, "ωB97M(2)": 570.7, "CCSD(T)": 568.2}, "agreement": "The 5 values agree on its sign. They span 42 kJ/mol, or 7% of ωB97M-V's.", "its_parts_kJ_per_mol": {"ωB97M-V electronic energy": 588.8, "spin–orbit shift": -0.8, "PBE0-D3(BJ) zero-point energy": -23.0, "heating to 298 K": 3.9}, "PBE0-D3(BJ)_entropy_at_298_K_J_per_mol_K": 170, "ωB97M-V_Gibbs_energy_at_1_bar_kJ_per_mol": {"298 K": 518, "500 K": 483, "700 K": 448}, "D3(BJ)_dispersion's_part_of_PBE0's_value_kJ_per_mol": 6.5}, "the_broken_bond_in_PBE0-D3(BJ)": {"ligand": "OMe", "distances_Å": {"B–O": 1.332}, "bond_order": 1.2, "relaxed_force_constant_N_per_m": 689, "ligand's_intrinsic_charge_e": -0.14, "ligand's_Bader_charge_e": -0.77, "electronic_energy_to_part_the_unrelaxed_fragments_kJ_per_mol": 573, "their_relaxation_afterwards_kJ_per_mol": {"the rest": -5, "the ligand": -7}}, "ceilings_on_the_rate": {"method": "A rough ceiling, as no path was searched: the equilibrium constant, times the rate at which the two products would rejoin if every collision of hard spheres 5 Å across did so, and at most kT/h. A barrier to rejoining, a change of spin or the need to line up makes the real rate lower, perhaps by powers of ten. It's the forward rate alone, in the high-pressure limit, so a small molecule at a reactor's pressure can be far slower, and a surface far faster. The rates aren't checked against measurements, and an error of 10 kJ/mol changes one 8-fold at 300 °C. The methods share their entropies, whose error can be tenfold too, and isn't in the spread.", "200 °C": {"log10_of_the_rate_per_s": {"ωB97M-V": -43.9, "PBE0-D3(BJ)": -40.9, "r²SCAN-D4": -39.5, "ωB97M(2)": -44.1, "CCSD(T)": -43.9}, "spread_across_methods_in_powers_of_ten": 4.7, "in_ωB97M-V": {"set_by": "the products' parting", "ΔH_kJ_per_mol": 569, "log10_of_the_prefactor_of_exp(−ΔH/RT)_per_s": 18.8}}, "300 °C": {"log10_of_the_rate_per_s": {"ωB97M-V": -33.0, "PBE0-D3(BJ)": -30.5, "r²SCAN-D4": -29.3, "ωB97M(2)": -33.2, "CCSD(T)": -32.9}, "spread_across_methods_in_powers_of_ten": 3.9, "in_ωB97M-V": {"set_by": "the products' parting", "ΔH_kJ_per_mol": 568, "log10_of_the_prefactor_of_exp(−ΔH/RT)_per_s": 18.8}}, "400 °C": {"log10_of_the_rate_per_s": {"ωB97M-V": -25.3, "PBE0-D3(BJ)": -23.2, "r²SCAN-D4": -22.2, "ωB97M(2)": -25.4, "CCSD(T)": -25.3}, "spread_across_methods_in_powers_of_ten": 3.3, "in_ωB97M-V": {"set_by": "the products' parting", "ΔH_kJ_per_mol": 567, "log10_of_the_prefactor_of_exp(−ΔH/RT)_per_s": 18.7}}}, "species": [{"species": "BCl2(OMe)", "name": "dichloro(methoxy)borane", "formula": "CH3BCl2O", "spin": "singlet", "starts_relaxed": {"by the learned potential": 24, "by DFT, until clearly higher": 3}, "in_PBE0-D3(BJ)": {"bonds_to_the_centre": [{"ligand": "Cl", "count": 1, "distances_Å": {"B–Cl": 1.762}, "bond_order": 1.13, "relaxed_force_constant_N_per_m": 328, "ligand's_intrinsic_charge_e": -0.12}, {"ligand": "Cl", "count": 1, "distances_Å": {"B–Cl": 1.751}, "bond_order": 1.16, "relaxed_force_constant_N_per_m": 352, "ligand's_intrinsic_charge_e": -0.09}, {"ligand": "OMe", "count": 1, "distances_Å": {"B–O": 1.332}, "bond_order": 1.2, "relaxed_force_constant_N_per_m": 689, "ligand's_intrinsic_charge_e": -0.14}], "angles_degrees": {"Cl–B–Cl": [119], "Cl–B–O": [118, 122]}, "centre's_charge_e": {"intrinsic": 0.35, "Bader": 2.18}, "dipole_moment_D": 2.35, "highest_filled_level_eV": -8.94, "orbital_gap_eV": 8.55, "zero_point_energy_kJ_per_mol": 130.4, "entropy_at_298_K_J_per_mol_K": 334, "strongest_harmonic_infrared_bands_[cm⁻¹,km/mol]": [[979, 396], [1037, 29], [1384, 443], [1509, 131], [3060, 31]], "atoms_Å": "B 0.000 0.000 0.000; Cl -1.330 0.581 -0.998; Cl 1.635 0.502 -0.376; C -1.466 -1.287 1.441; O -0.189 -0.813 1.038; H -1.931 -1.864 0.641; H -1.308 -1.924 2.309; H -2.118 -0.456 1.708"}}, {"species": "BCl2", "name": "boron dichloride", "formula": "BCl2", "spin": "doublet", "⟨S²⟩_in_ωB97M-V": 0.752, "starts_relaxed": {"by the learned potential": 8, "by DFT, until clearly higher": 3}, "in_PBE0-D3(BJ)": {"bonds_to_the_centre": [{"ligand": "Cl", "count": 2, "distances_Å": {"B–Cl": 1.719}, "bond_order": 1.35, "relaxed_force_constant_N_per_m": 373, "ligand's_intrinsic_charge_e": -0.01}], "angles_degrees": {"Cl–B–Cl": [125]}, "centre's_charge_e": {"intrinsic": 0.02, "Bader": 1.42}, "centre's_intrinsic_spin_population": 0.88, "dipole_moment_D": 0.28, "highest_filled_level_eV": -6.45, "orbital_gap_eV": 4.4, "zero_point_energy_kJ_per_mol": 11.9, "entropy_at_298_K_J_per_mol_K": 270, "strongest_harmonic_infrared_bands_[cm⁻¹,km/mol]": [[282, 1], [703, 19], [1008, 388]], "atoms_Å": "B 0.000 0.000 0.000; Cl -1.614 -0.338 0.486; Cl 0.955 -0.980 -1.041"}}, {"species": "OMe", "name": "methoxyl radical", "formula": "CH3O", "smiles": "C[O]", "spin": "doublet", "⟨S²⟩_in_ωB97M-V": 0.754}], "run_times": ["search over shapes, conformers and spins, with the learned potential OrbMol-v2, 3 runs (3 to 8 atoms): 9 to 35 s each on 4 vCPUs (AMD EPYC, Intel Xeon).", "PBE0-D3(BJ) relaxations and vibrations, in the DFT code, 3 runs (3 to 8 atoms): 26 to 177 s each on 4 vCPUs (AMD EPYC, Intel Xeon).", "single points in four functionals, with PBE0's charges and bond orders, in the DFT code, 3 runs (3 to 8 atoms): 13 to 50 s each on 4 vCPUs (AMD EPYC).", "CCSD(T) in a triple-zeta basis, and MP2 in a quadruple-zeta one, in the DFT code (8 atoms): 30 s on 8 vCPUs (AMD EPYC).", "CCSD(T) in a triple-zeta basis, and MP2 in a quadruple-zeta one, in the DFT code, 2 runs (3 to 5 atoms): 8 to 16 s each on 4 vCPUs (AMD EPYC).", "PBE0-D3(BJ) single points of the two unrelaxed fragments, in the DFT code (3 atoms): 8 s on 4 vCPUs (AMD EPYC)."]}